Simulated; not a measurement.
{"formula": "Ni2MnSe6", "space_group": "C2/m", "property": "orbital make-up of the electronic states", "method": {"name": "r²SCAN+rVV10, with Löwdin's projections of the states", "program": "our DFT code", "known_error": "In our tests on 61 crystals, our DFT code and VASP agreed within 0.05 eV on a centre and 1 point on a share nine times in ten, but another choice of orbitals often changes a share by 10 to 60% of itself, and typically moves a centre by 0.1 eV, or by 0.3 for an early metal's d and 0.7 for a metal's p."}, "notes": ["Our DFT code projects the states on free atoms' orbitals, made orthogonal by Löwdin's method, and our own script averages over energy, so counts and shares are approximate.", "A shell's centre is the mean energy of the middle 80% of its filled states, over all its element's atoms, and its marks are the means around their 10% and 90% points. Its count includes its share of the bonds, so a formally empty shell has one too.", "Energies are from the Fermi level, and states are counted down to −12 eV, or −17 for Se 4p. A shell may have gaps between its marks, so its centre is a mean and needn't be a level. Weight in a distant band can pull a mark far out, and the centre too.", "Densities of states are of both spins, and are converged to about 5%, except beside narrow peaks and in dips. Those at the Fermi level are averaged over about 0.1 eV, so beside a steep edge they take in its tail.", "The rest of the states lies in shells that aren't named, such as most elements' outer s, or in no orbital, as between the atoms. Most metals' empty p shells aren't projected on, so their neighbours' counts and shares take in part of that weight.", "These states are calculated without spin–orbit coupling, which would split Se 4p.", "The remaining notes are on the crystal's structure and ground state.", "Without a U, r²SCAN+rVV10 can turn an insulating sulfide or selenide with moments into a metal, as r²SCAN did GaV₄S₈ in our tests, though most such metals had no gap in HSE06 either.", "r²SCAN+rVV10 can give a metal moments that are too large, or that the real one lacks, and can choose the wrong order."], "caution": "The crystal's structure or ground state is in some doubt; see the notes after the results.", "structure": {"cell": {"a": 11.382, "b": 3.516, "c": 11.525, "beta": 128.93}, "sites": [["Ni", "4i", 0.3326, 0, 0.6658], ["Mn", "2a", 0, 0, 0], ["Se", "4i", 0.1004, 0, 0.4208], ["Se", "4i", 0.2449, 0, 0.255], ["Se", "4i", 0.4239, 0, 0.091]], "relaxed_in": "r²SCAN+rVV10", "starting_structure": "a calculated one from the Alexandria database"}, "values": {"filled_shells": {"Ni 3d": {"electrons_per_atom": 8.6, "centre_eV": -3.01, "lower_mark_eV": -4.6, "upper_mark_eV": -1.8}, "Mn 3d": {"electrons_per_atom": 5.3, "centre_eV": -3.58, "lower_mark_eV": -5.0, "upper_mark_eV": -2.0}, "Se 4p": {"electrons_per_atom": 4.4, "centre_eV": -3.47, "lower_mark_eV": -5.8, "upper_mark_eV": -1.0}}, "states_at_the_fermi_level_per_eV_per_atom": 0.29, "mean_states_per_eV_per_atom_in_ranges_from_the_fermi_level": {"−1.5 to 0 eV": 0.41, "−0.3 to 0 eV": 0.28, "0 to 0.3 eV": 0.44, "0 to 1.5 eV": 0.73}, "shares_at_the_fermi_level_percent": {"Se 4p": 70, "Ni 3d": 18, "Mn 3d": 8, "the rest": 4}, "states_at_the_fermi_level_per_eV_per_atom_of_its_element": {"Ni 3d": 0.24, "Mn 3d": 0.21, "Se 4p": 0.31}}, "ground_state": {"method": "r²SCAN+rVV10", "program": "our DFT code", "energy_above_hull_meV_per_atom": 35, "magnetic_order": "ferromagnetic", "kind_of_order_is_decided_in_this_method": false}, "notes_on_the_results": {"notes": ["Within 1.5 eV of the Fermi level the density of states, per eV and atom and averaged over about 0.1 eV, is highest (0.93) at +0.85 eV. Within 1.5 eV of the Fermi level it is lowest (0.28) at −0.10 eV.", "The remaining notes are on the crystal's structure and ground state.", "The magnetic order is undecided, since the lowest states are too close to rank with confidence."]}, "run_times": {"this_property": ["Our DFT code, r²SCAN+rVV10 single point with density of states (9 atoms, 11×11×11 k-mesh, 20×20×20 k-mesh for the density of states, spin-polarised): 7.7 min on 16 vCPUs (AMD EPYC)."]}}